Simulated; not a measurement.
{"formula": "AgAsS", "space_group": "Pnma", "property": "quasiparticle band gap", "method": {"name": "G₀W₀ from HSE06 with the DFT code's correction for the incomplete basis, without phonons or spin–orbit coupling, but for the values that name the coupling", "program": "The DFT code, with the basis correction from", "known_error": "In our tests on 27 compounds of Ag, G₀W₀ from HSE06 with the basis correction and the self-energy's diagonal alone missed 14 measured band gaps by 0.3 eV on average (by 11% in the median) and by 0.8 at worst, and was too wide in 13 and too narrow in 1. It lay from 0.01 eV above to 1.25 eV above the 13 measured optical gaps, which excitons can lower, and differed from them by 20% in the median. Spin–orbit coupling was included in 1 of those tests."}, "notes": ["For the gap with spin–orbit coupling, each band edge is moved as the coupling moves it in r²SCAN.", "Coordinates of k are in the reciprocal axes of the conventional cell."], "structure": {"cell": {"a": 12.029, "b": 3.863, "c": 6.048}, "sites": [["Ag", "4c", 0.1651, 0.25, 0.066], ["As", "4c", 0.0105, 0.25, 0.3648], ["S", "4c", 0.3431, 0.25, 0.2902]], "relaxed_in": "r²SCAN", "starting_structure": "a calculated one from the Materials Project"}, "values": {"band_gap_eV": 0.97, "gap_type": "indirect", "valence_top_at": "Γ", "conduction_bottom_at": "near k = (0, 0, 0.21)", "least_direct_gap_eV": 1.1, "least_direct_gap_at": "Γ", "numerical_error_eV": 0.25, "quasiparticle_weight_at_valence_top": 0.76, "quasiparticle_weight_at_conduction_bottom": 0.78, "gap_between_the_same_states_in_HSE06_eV": 0.59, "gap_between_the_same_states_with_bare_exchange_eV": 5.7, "band_gap_with_spin_orbit_eV": 0.96, "least_direct_gap_with_spin_orbit_eV": 1.09}, "ground_state": {"method": "r²SCAN", "program": "dft", "energy_above_hull_meV_per_atom": 17, "band_gap_eV": 0.11, "magnetic_order": "none"}, "notes_on_the_results": {"notes": ["At their nearest, the two edges' k-points lie 0.21 Å⁻¹ apart.", "On 48 k-points, with the screening and the empty bands cut off at 100 eV, G₀W₀'s gap is an unconverged 0.59 eV between the final edge states. Extrapolating the mesh, from 18 and 48 points, changes that by +0.05 eV. The DFT code's own correction for the incomplete basis, taken from two further runs on that finer mesh, one without it and one with it and with the program's own choice of bands and screening cutoff, changes it by +0.33 eV. An edge lies between the mesh's points, where the correction is interpolated. The numerical error is about ±0.25 eV, mostly from the basis. The basis's share of that error isn't measured for this crystal, but is taken as 40% of the correction, and at least 0.25 eV.", "The compact d levels of Ag converge very slowly with the basis in GW, so where they form a band edge, the gap rests on the DFT code's correction for that basis, and may be off by a few tenths of an eV.", "Spin–orbit coupling changes r²SCAN's gap by under 0.02 eV.", "With the coupling, r²SCAN's least direct gap is 0.20 eV. Its bands are taken not to be inverted, since the states on the gap's two sides don't exchange their weights on the elements.", "As is usual, this G₀W₀ takes only the self-energy's diagonal, and linearises the quasiparticle equation. The weights Z are from the runs without the basis correction.", "The DFT code gives the quasiparticle levels and their correction for the basis, and our own scripts extrapolate them in k-points and interpolate them onto a denser mesh of k-points."]}, "run_times": {"this_property": ["G₀W₀@HSE06 quasiparticle energies with their ground state (12 atoms, 18 k-points, 718 bands, 100 eV screening cutoff): 34 s on 16 vCPUs (AMD EPYC).", "G₀W₀@HSE06 quasiparticle energies with their ground state (12 atoms, 48 k-points, 718 bands, 100 eV screening cutoff): 64 s on 60 vCPUs (Intel Xeon).", "r²SCAN single point with band energies, 3 runs (12 atoms): from 11 s (80 k-points, bands at 2 k-points) to 14 s (60 k-points, bands at 9 k-points) on 4 vCPUs (AMD EPYC), summing to 39 s.", "G₀W₀@HSE06 quasiparticle energies without the basis correction, with their ground state (12 atoms, 48 k-points, 718 bands, 100 eV screening cutoff): 4.6 min on 4 vCPUs (Intel Xeon).", "G₀W₀@HSE06 quasiparticle energies with the basis correction, with their ground state (12 atoms, 48 k-points, 447 bands, 100 eV screening cutoff): 4.2 min on 4 vCPUs (Intel Xeon).", "r²SCAN+SOC single point with band energies, 2 runs (12 atoms, 60 k-points): 15 s (bands at 9 k-points) and 18 s (with a search for the band edges over many further k-points) on 16 vCPUs (AMD EPYC).", "Together these used 2.0 vCPU-hours."]}}